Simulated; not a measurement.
{"material": "amorphous SiO₂/largely crystalline HfO₂ with an oxide layer of 75% Ba and 25% Yb", "family": "dipole layers between amorphous silica and largely crystalline hafnia", "design": {"dopant": "Yb", "codopant": "Ba", "share": 75}, "added_cations_1e14_per_cm2": {"Ba": 5.44, "Yb": 1.81}, "method": "Learned potentials made this structure. NEP89 quenched the two films, and PET-MAD relaxed them, and then, with every mass set to 25 u, melted the middle of the stack at 5000 K, held it at 3200 K for 4.5 ps, cooled it to 1400 K in 9 ps and then to 100 K, and relaxed it. r²SCAN in VASP at 420 eV (PAW, Γ point, dipole correction) then relaxed it for up to 12 steps, towards 0.12 eV/Å. Atoms tagged 0 stayed where the potentials put them, and those tagged 2 moved as one body. A threshold shift is the vacuum step of a blank, which is the same stack with a layer of HfO₂, less this stack's. The learned potential is poor for open 4f shells, so it melted Lu in place of Yb, and only the DFT relaxation tells the two apart. There Yb is trivalent, with its 4f electrons held in the core, so their levels are left out of the gap. Our DFT code has no PAW file of Eu, Gd or Yb with 4f in the core, so VASP calculated these cells. The undoped ones are our DFT code's.", "check_against_measurements": "This method missed its check: for six elements, differences between mean shifts were 0.32 V off, where 0.25 was allowed and predicting no change gives 0.44. That supports a large change's direction, and not its size. The other quantities are unchecked. No measured shift was compared for Ba. No measured shift was compared for Yb.", "limits": "There is no silicon channel, gate metal or fixed charge, and the layer was put at the interface by hand. The potentials have no explicit long-range electrostatics. PET-MAD's energies favour large dipoles more than r²SCAN's do, so it probably exaggerates differences between layers. The slab's free faces can set its gap. The melt's height is fixed by an assumed volume for each oxide, which the added thickness mostly repeats.", "note": "This is one small glass. Its step scatters from glass to glass by 0.6 to 1.2 V, depending on the layer, so only the mean of many is a prediction. A state's shares are of its weight inside VASP's PAW spheres, and another division would give other shares.", "zero_of_the_shifts": "The blank only adds HfO₂ to HfO₂, which should shift nothing, yet its vacuum step lies 0.26 ± 0.05 V from that of the stack with no layer, for an unknown cause. So the zero of these shifts is unsure by about that much, and those from the blank were mostly more negative than the measured ones.", "threshold_shift_of_all_cells_V": {"mean": -1.179, "standard_error": 0.086, "cells": 127, "mean_from_the_stack_with_no_layer": -0.911}, "r2SCAN": {"vacuum_step_hafnia_less_silica_eV": -1.757, "slab_gap_eV": 3.643, "highest_filled_state_shares": {"Si": 0.01, "O": 0.98, "Hf": 0.0, "Ba": 0.01, "Yb": 0.0}, "lowest_empty_state_shares": {"Si": 0.0, "O": 0.15, "Hf": 0.85, "Ba": 0.0, "Yb": 0.0}, "threshold_shift_V": 0.361, "largest_force_left_eV_per_angstrom": 0.805, "dopants": {"Ba": {"effective_coordination_number": 5.01, "oxygen_bond_angstrom": 2.687, "share_of_its_oxygens_on_Si": 0.5, "share_of_its_oxygens_on_Hf": 0.5}, "Yb": {"effective_coordination_number": 5.83, "oxygen_bond_angstrom": 2.222, "share_of_its_oxygens_on_Si": 0.18, "share_of_its_oxygens_on_Hf": 0.82}}, "Si_O_Si_bridges": 44, "oxygens_on_one_Si": 8, "O_O_bonds": 0}, "structure_from_the_learned_potentials": {"cell_angstrom": [10.5, 10.5, 30.0], "elements": "Si O O Si O O O O O O O O O O Si O O O O Si O Si O Si O O O Si O O Si O Si Si O O O O O Si O O Si Si Si Si Si O O O O O O Si Si O O O Si Si Si Si O O O O O O Si Si O O O O Hf O O Hf Hf O O Hf O O O O O Hf Hf O O Hf Hf O O Hf O O O O O Hf O O O Hf Hf Hf O O Hf O O O Hf O O O O O O O O Hf O Hf Hf Hf Hf O O O O O O O O Hf Hf Hf Hf O O O O Ba O O O O Ba O Ba O O Yb Ba Ba O Ba Yb", "tags": "10011111001101001000000010101101100110010001010000011001001111001111100122122122222111111222112121112121222112121222112211221121211122121222111111111111111111111", "positions_angstrom": [[5.426, 5.15, 10.166], [6.033, 1.217, 6.528], [3.886, 8.082, 8.844], [1.833, 4.19, 13.321], [0.485, 9.542, 11.761], [9.252, 6.511, 12.048], [10.126, 1.099, 9.634], [7.696, 2.122, 11.141], [4.447, 2.524, 8.254], [1.002, 2.716, 5.491], [6.96, 3.806, 13.236], [9.987, 1.493, 12.003], [8.086, 0.843, 8.213], [1.641, 7.948, 10.078], [3.244, 1.565, 8.784], [6.092, 9.52, 8.06], [1.019, 4.96, 12.173], [9.304, 9.105, 8.262], [6.905, 5.936, 6.256], [1.547, 9.244, 6.095], [5.449, 5.414, 8.507], [9.769, 4.477, 8.723], [0.288, 3.91, 7.623], [2.596, 6.413, 6.218], [4.63, 1.387, 11.723], [10.462, 9.365, 5.815], [8.657, 9.909, 10.677], [6.982, 0.121, 7.23], [2.689, 5.448, 14.068], [5.269, 6.534, 10.89], [2.14, 1.703, 6.106], [9.216, 3.881, 11.744], [2.254, 7.068, 14.212], [4.805, 9.402, 9.031], [7.857, 9.764, 6.162], [9.072, 3.227, 9.37], [1.854, 7.59, 12.729], [8.753, 5.523, 8.033], [1.642, 5.239, 5.62], [3.722, 2.68, 11.342], [5.622, 3.816, 6.355], [9.032, 7.354, 6.199], [8.516, 5.862, 6.469], [7.499, 3.631, 11.77], [4.952, 2.414, 6.704], [9.636, 10.379, 12.015], [9.152, 8.893, 6.627], [4.192, 6.049, 6.198], [2.104, 0.169, 5.554], [2.278, 7.878, 5.513], [9.487, 4.816, 5.608], [2.711, 2.067, 10.214], [8.98, 10.06, 13.409], [5.515, 5.344, 6.871], [2.284, 7.912, 8.595], [5.408, 9.613, 10.525], [2.138, 6.531, 7.773], [2.01, 1.713, 7.742], [9.09, 10.479, 9.174], [1.802, 8.675, 11.536], [10.098, 5.291, 11.51], [9.305, 2.24, 10.664], [3.814, 0.082, 8.622], [1.738, 9.137, 7.698], [10.407, 5.379, 9.91], [6.956, 4.632, 10.588], [4.487, 3.916, 10.654], [3.07, 9.681, 11.588], [4.579, 10.255, 11.811], [0.465, 4.179, 6.033], [3.65, 2.209, 5.756], [5.22, 9.8, 13.181], [7.32, 10.068, 24.443], [2.073, 3.056, 24.46], [7.436, 1.164, 20.318], [2.073, 10.061, 24.448], [4.516, 6.553, 24.509], [4.718, 10.044, 18.834], [5.945, 3.057, 22.969], [9.76, 3.06, 24.506], [7.32, 3.064, 24.436], [0.7, 10.062, 22.976], [9.762, 6.564, 24.5], [9.303, 1.464, 19.776], [6.23, 8.551, 18.63], [3.434, 9.977, 20.521], [10.023, 3.235, 17.034], [10.369, 10.252, 18.911], [7.257, 8.22, 20.38], [2.072, 6.564, 24.459], [4.516, 3.051, 24.504], [0.702, 3.063, 22.985], [5.255, 3.033, 18.58], [3.621, 8.29, 18.818], [10.085, 4.811, 22.691], [2.339, 1.188, 20.394], [2.109, 8.309, 22.496], [8.514, 9.601, 19.541], [6.193, 10.079, 20.849], [4.874, 3.304, 16.75], [7.357, 8.311, 22.491], [2.216, 8.24, 20.337], [10.083, 8.313, 22.685], [3.371, 6.562, 20.523], [2.112, 4.814, 22.503], [8.615, 8.312, 24.073], [3.364, 1.304, 24.082], [7.445, 4.973, 20.347], [1.203, 4.609, 18.724], [7.358, 4.819, 22.487], [10.396, 3.001, 18.884], [4.516, 10.054, 24.507], [3.503, 7.942, 14.779], [9.762, 10.062, 24.499], [8.612, 1.312, 24.07], [7.356, 1.312, 22.485], [8.473, 6.73, 20.059], [6.056, 6.58, 20.85], [10.084, 1.315, 22.686], [4.829, 1.305, 22.685], [1.04, 8.573, 18.572], [3.85, 4.244, 19.41], [4.834, 4.808, 22.694], [3.364, 8.303, 24.082], [4.249, 9.698, 16.823], [7.738, 9.595, 17.369], [8.612, 4.811, 24.074], [5.32, 9.102, 15.032], [5.946, 10.057, 22.974], [1.277, 3.009, 20.829], [3.926, 1.506, 19.138], [0.901, 10.1, 20.82], [2.108, 1.316, 22.497], [4.832, 8.305, 22.691], [6.443, 1.011, 18.556], [7.322, 6.563, 24.453], [9.478, 0.1, 17.174], [0.703, 6.562, 22.982], [5.951, 6.558, 22.979], [3.368, 4.805, 24.087], [2.181, 4.94, 20.408], [1.221, 1.276, 18.706], [6.846, 10.176, 15.744], [9.07, 4.181, 19.709], [0.906, 6.589, 20.839], [9.245, 1.979, 14.912], [6.374, 4.837, 18.67], [0.99, 3.393, 14.386], [6.468, 2.96, 20.663], [2.984, 3.234, 12.659], [2.353, 3.899, 16.57], [1.127, 7.227, 15.369], [8.952, 7.778, 14.369], [3.594, 6.232, 17.092], [6.323, 7.485, 14.913], [2.695, 8.081, 16.88], [9.937, 6.348, 18.075], [5.412, 5.161, 14.819], [8.514, 7.952, 16.872], [7.537, 7.457, 10.35], [4.716, 6.338, 18.883]]}, "structure_after_r2SCAN": {"cell_angstrom": [10.5, 10.5, 30.0], "elements": "Si O O Si O O O O O O O O O O Si O O O O Si O Si O Si O O O Si O O Si O Si Si O O O O O Si O O Si Si Si Si Si O O O O O O Si Si O O O Si Si Si Si O O O O O O Si Si O O O O Hf O O Hf Hf O O Hf O O O O O Hf Hf O O Hf Hf O O Hf O O O O O Hf O O O Hf Hf Hf O O Hf O O O Hf O O O O O O O O Hf O Hf Hf Hf Hf O O O O O O O O Hf Hf Hf Hf O O O O Ba O O O O Ba O Ba O O Yb Ba Ba O Ba Yb", "tags": "10011111001101001000000010101101100110010001010000011001001111001111100122122122222111111222112121112121222112121222112211221121211122121222111111111111111111111", "positions_angstrom": [[5.445, 5.133, 10.153], [6.033, 1.217, 6.528], [3.886, 8.082, 8.844], [1.936, 4.067, 13.272], [0.48, 9.402, 11.934], [9.499, 6.397, 12.272], [10.162, 1.033, 9.606], [7.761, 2.059, 11.072], [4.447, 2.524, 8.254], [1.002, 2.716, 5.491], [7.122, 3.593, 13.238], [10.056, 1.413, 11.968], [8.086, 0.843, 8.213], [1.646, 7.981, 10.087], [3.244, 1.565, 8.784], [6.092, 9.52, 8.06], [1.181, 4.736, 12.025], [9.304, 9.105, 8.262], [6.905, 5.936, 6.256], [1.547, 9.244, 6.095], [5.449, 5.414, 8.507], [9.769, 4.477, 8.723], [0.288, 3.91, 7.623], [2.596, 6.413, 6.218], [4.725, 1.345, 11.721], [10.462, 9.365, 5.815], [8.69, 9.871, 10.668], [6.982, 0.121, 7.23], [2.934, 5.281, 13.842], [5.103, 6.442, 10.962], [2.14, 1.703, 6.106], [9.293, 3.801, 11.727], [2.56, 6.862, 14.08], [4.805, 9.402, 9.031], [7.857, 9.764, 6.162], [9.118, 3.194, 9.356], [2.054, 7.531, 12.706], [8.753, 5.523, 8.033], [1.642, 5.239, 5.62], [3.79, 2.614, 11.341], [5.622, 3.816, 6.355], [9.032, 7.354, 6.199], [8.516, 5.862, 6.469], [7.581, 3.555, 11.725], [4.952, 2.414, 6.704], [9.646, 10.315, 11.983], [9.152, 8.893, 6.627], [4.192, 6.049, 6.198], [2.104, 0.169, 5.554], [2.278, 7.878, 5.513], [9.487, 4.816, 5.608], [2.746, 2.029, 10.237], [8.922, 10.033, 13.356], [5.515, 5.344, 6.871], [2.284, 7.912, 8.595], [5.371, 9.569, 10.553], [2.138, 6.531, 7.773], [2.01, 1.713, 7.742], [9.08, 10.441, 9.153], [1.845, 8.651, 11.55], [10.215, 5.204, 11.523], [9.377, 2.181, 10.614], [3.814, 0.082, 8.622], [1.738, 9.137, 7.698], [10.419, 5.357, 9.921], [6.974, 4.656, 10.676], [4.551, 3.852, 10.675], [3.049, 9.734, 11.646], [4.587, 10.239, 11.841], [0.465, 4.179, 6.033], [3.65, 2.209, 5.756], [5.267, 9.76, 13.203], [7.702, 9.062, 24.322], [2.454, 2.051, 24.339], [7.817, 0.185, 20.219], [2.454, 9.055, 24.327], [4.897, 5.548, 24.388], [5.123, 9.096, 18.924], [6.326, 2.051, 22.848], [10.141, 2.055, 24.385], [7.701, 2.058, 24.316], [1.081, 9.056, 22.856], [10.143, 5.558, 24.379], [9.654, 0.474, 19.587], [6.58, 7.549, 18.6], [3.752, 8.994, 20.497], [10.326, 2.277, 16.893], [10.724, 9.243, 18.815], [7.653, 7.201, 20.279], [2.454, 5.558, 24.338], [4.898, 2.046, 24.383], [1.083, 2.057, 22.864], [5.572, 2.05, 18.478], [4.022, 7.362, 18.776], [10.467, 3.806, 22.57], [2.66, 0.199, 20.297], [2.49, 7.303, 22.376], [8.864, 8.623, 19.472], [6.538, 9.092, 20.736], [5.132, 2.201, 16.676], [7.738, 7.305, 22.371], [2.568, 7.247, 20.238], [10.465, 7.307, 22.564], [3.712, 5.563, 20.381], [2.493, 3.808, 22.383], [8.996, 7.306, 23.953], [3.746, 0.298, 23.961], [7.812, 3.964, 20.21], [1.519, 3.661, 18.568], [7.74, 3.813, 22.367], [10.756, 2.018, 18.718], [4.897, 9.048, 24.386], [3.901, 7.555, 14.68], [10.143, 9.056, 24.379], [8.993, 0.306, 23.95], [7.737, 0.306, 22.364], [8.808, 5.718, 19.799], [6.44, 5.575, 20.746], [10.466, 0.309, 22.566], [5.21, 0.299, 22.564], [1.424, 7.577, 18.485], [4.152, 3.314, 19.202], [5.215, 3.802, 22.573], [3.746, 7.298, 23.961], [4.736, 8.913, 16.854], [8.008, 8.618, 17.333], [8.993, 3.806, 23.953], [5.652, 8.785, 14.873], [6.328, 9.052, 22.853], [1.627, 2.023, 20.699], [4.31, 0.545, 19.194], [1.236, 9.096, 20.719], [2.49, 0.311, 22.376], [5.214, 7.3, 22.57], [6.802, 0.018, 18.5], [7.703, 5.557, 24.332], [9.87, -1.188, 17.06], [1.084, 5.556, 22.861], [6.332, 5.552, 22.858], [3.749, 3.799, 23.966], [2.5, 3.956, 20.269], [1.566, 0.271, 18.589], [7.266, 9.481, 15.75], [9.414, 3.152, 19.568], [1.269, 5.591, 20.739], [9.198, 1.97, 14.601], [6.705, 3.829, 18.568], [1.052, 3.431, 14.417], [6.838, 1.966, 20.576], [3.051, 3.006, 12.719], [2.765, 3.077, 16.386], [1.513, 6.96, 15.316], [9.549, 7.816, 14.456], [4.081, 5.468, 16.866], [6.632, 7.325, 14.139], [3.159, 7.351, 16.837], [10.232, 5.398, 17.743], [5.622, 5.071, 14.6], [8.505, 6.915, 16.651], [7.191, 7.67, 11.616], [5.09, 5.386, 18.782]]}, "run_times": ["melt and quench of 2 cells with the learned potential PET-MAD, 64 runs (161 atoms): 2,278 to 5,481 s each on 4 vCPUs (AMD EPYC, Intel Xeon).", "r²SCAN relaxation in VASP, 127 runs (161 atoms): 1,347 to 9,140 s each on 16 vCPUs (AMD EPYC, Intel Xeon).", "HSE06 single point in VASP, 4 runs (161 atoms): 1,898 to 2,344 s each on 16 vCPUs (AMD EPYC)."]}